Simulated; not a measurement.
{"material": "amorphous Al₆₂B₃₂Mg₆ oxide", "nominal_atomic_percent": {"Al": 25.1, "B": 12.96, "Mg": 2.43, "O": 59.51}, "how_its_cells_were_made": "The learned potential PET-MAD-S 1.6 cooled 6 melts of about 100 atoms (starting temperature 3300 to 3600 K) at 90 to 99 K/ps, with its pressure corrected to DFT's, to 45% of their starting temperature, and then to 300 K in a few ps. VASP, in r²SCAN+rVV10 without spin, then relaxed each glass's atoms and volume at 0 K. Springs kept the hot anions from pairing. So fast a quench leaves more disorder than a real glass has, and the composition may really crystallise or unmix.", "caution": "Some of these results are doubtful; see the notes after them.", "cell": "Number 5 of 6. One cell's values scatter about the glass's.", "atoms_in_the_cell": {"Al": 25, "B": 13, "Mg": 2, "O": 59}, "structure": {"method": "A learned potential's quench, last relaxed in r²SCAN+rVV10 by our DFT code.", "cubic_cell_side_angstrom": 10.272, "positions_angstrom": {"Al": [[2.99, 0.52, 9.05], [2.24, 8.38, 10.13], [3.82, 0.73, 6.02], [5.27, 6.18, 6.24], [7.0, 2.56, 4.43], [7.34, 4.86, 2.28], [4.95, 7.17, 9.92], [0.89, 6.33, 6.09], [9.22, 10.2, 4.52], [8.33, 5.92, 7.28], [2.84, 6.06, 8.25], [4.26, 8.72, 7.51], [4.84, 6.78, 2.77], [9.11, 4.62, 0.08], [2.18, 3.39, 5.43], [6.01, 4.25, 9.79], [4.28, 9.39, 1.67], [2.91, 5.71, 4.38], [7.68, 8.12, 3.65], [9.78, 8.6, 1.46], [1.86, 7.63, 2.91], [8.24, 0.87, 0.2], [4.22, 3.27, 7.57], [7.19, 8.43, 6.68], [4.58, 8.78, 4.53]], "B": [[5.07, 1.16, 3.4], [1.42, 9.39, 5.54], [6.51, 3.69, 7.13], [9.76, 2.57, 8.75], [8.73, 7.19, 9.35], [10.27, 1.96, 6.31], [3.55, 3.45, 9.73], [0.97, 2.61, 2.15], [8.61, 2.24, 2.74], [0.38, 10.02, 9.57], [6.46, 9.59, 8.97], [9.39, 6.2, 2.5], [1.31, 8.38, 7.85]], "Mg": [[7.82, 1.3, 7.26], [4.05, 3.77, 2.4]], "O": [[6.92, 6.67, 6.33], [6.82, 10.17, 10.11], [7.94, 3.55, 3.3], [8.08, 6.44, 3.0], [8.8, 9.23, 2.82], [1.21, 0.7, 9.15], [3.36, 9.77, 0.21], [8.69, 1.69, 8.95], [3.39, 2.4, 6.29], [6.8, 2.58, 6.17], [4.97, 0.61, 2.2], [5.43, 2.47, 3.58], [9.55, 5.9, 6.07], [1.37, 6.92, 7.72], [9.13, 5.87, 9.11], [7.01, 9.9, 7.74], [1.7, 7.02, 4.66], [2.83, 9.57, 5.63], [9.48, 5.09, 1.73], [5.45, 8.59, 8.91], [8.25, 7.67, 8.13], [3.42, 8.73, 3.13], [7.61, 4.36, 7.58], [4.44, 3.78, 0.42], [4.83, 0.41, 4.57], [5.63, 5.21, 2.51], [9.74, 10.13, 0.33], [8.23, 1.35, 3.9], [1.35, 8.49, 1.36], [5.27, 4.42, 6.57], [3.4, 2.22, 9.19], [0.07, 7.11, 2.7], [7.41, 4.31, 0.55], [0.77, 8.92, 6.66], [8.08, 8.93, 5.22], [5.95, 8.14, 3.53], [5.01, 7.81, 1.25], [2.14, 2.79, 1.73], [2.96, 3.99, 4.02], [8.08, 1.87, 1.54], [3.24, 4.38, 8.67], [4.45, 6.55, 4.7], [0.57, 8.67, 9.13], [0.05, 2.69, 7.5], [5.36, 8.71, 6.13], [3.14, 6.88, 9.82], [2.18, 5.03, 6.17], [4.19, 0.32, 7.67], [10.11, 2.39, 2.69], [5.8, 5.86, 9.32], [10.14, 3.38, 9.76], [2.63, 8.88, 8.29], [0.69, 9.73, 4.45], [4.08, 6.88, 7.34], [3.05, 6.25, 2.62], [0.86, 2.32, 5.34], [5.81, 3.07, 8.38], [9.38, 0.93, 6.14], [8.75, 7.69, 0.33]]}}, "density": {"method": "The volume that VASP's r²SCAN+rVV10 gave after the learned potential's quench.", "known_error": "It was 4% from the measured density (root mean square) in 45 oxide glasses and dense films.", "g_per_cm3": 2.77}, "thermal_conductivity": {"method": "Calculated by the harmonic theory of Allen and Feldman, in r²SCAN+rVV10 without spin, by our plane-wave PAW DFT code. That relaxed the cell's atoms again at its volume, to 0.003 eV/Å, and found its force constants by perturbation theory, at 500 eV and Γ. They were interpolated to 4×4×4 wavevectors, with the long-ranged forces of the Born charges. A mode's diffusivity sums its couplings to the others by the heat flux, and we gave that sum's delta function a Gaussian's standard deviation of 1.7 meV, which is four spacings of the lower half of the modes. The modes have Bose–Einstein statistics, and the structure is frozen at every temperature. Anharmonicity, the long free paths of sound waves, any electrons' heat and a film's interfaces are left out.", "known_error": "It usually reads low, and it failed its check on films. For about 55 bulk oxide glasses at room temperature, it gave a median 0.8 of the measured value, and 0.65 to 1.1 for eight in ten. About a quarter of those were measured as diffusivities, which we multiplied by our own heat capacities. For 19 oxide and nitride films the median was 0.8 too, but that range was 0.5 to 1.6, and it predicted the changes between one laboratory's films no better than assuming none. In–Zn and In–Ga–Zn oxides read 0.45 to 0.75, and no oxide of Hf or Zr could be checked. Other temperatures are nearly unchecked, and the cold values can be much lower still, as Si₃N₄'s was at 100 K.", "at_300_k_w_per_m_k": 1.05, "along_x_y_and_z_at_300_k_w_per_m_k": [0.968, 1.01, 1.18], "by_temperature_w_per_m_k": {"100 K": 0.455, "150 K": 0.676, "200 K": 0.84, "250 K": 0.962, "300 K": 1.05, "400 K": 1.17, "500 K": 1.24, "600 K": 1.29}}, "dielectric_response": {"method": "Perturbation theory in r²SCAN+rVV10 by our DFT code, on a shifted 2×2×2 mesh, with the ions' part from the harmonic modes at Γ. One soft mode can dominate that part in a cell.", "known_error": "These weren't themselves checked against measurements. In 356 oxide cells both constants were a median 2% above those of a method in VASP, whose static constant erred by about 25% against measured oxides. That one was 1.6 to 1.8 times too high for five of nine films with much La or Zr, and only 0.4 to 0.6 of the four highest measured constants, those of Nb₂O₅, SrTa₂O₆, LaLuO₃ and a bismuth borate.", "electronic_dielectric_constant": 2.6, "static_dielectric_constant": 7.63, "mean_born_charges_e": {"Al": 2.74, "B": 2.19, "Mg": 2.13, "O": -1.71}}, "notes_on_the_results": {"caution": ["In this cell, as last relaxed in r²SCAN+rVV10 by our DFT code, boron has only two neighbours within 2 Å at 1 of 13 sites. The learned potential's fast quench often leaves such atoms, which a real glass needn't have. In r²SCAN+rVV10, cells with them typically have a harmonic mode at 1,800 to 2,100 cm⁻¹, which cells without them lack."]}, "run_times": ["r²SCAN+rVV10 relaxation, perturbation theory with a field and Allen–Feldman sums in our DFT code (99 atoms): 340 s on 16 vCPUs (AMD EPYC)."]}